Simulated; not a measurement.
{"formula": "CaLaPd2In4", "space_group": "Amm2", "property": "orbital make-up of the electronic states", "method": {"name": "r²SCAN, with Löwdin's projections of the states", "program": "our DFT code", "known_error": "In our tests on 61 crystals, our DFT code and VASP agreed within 0.05 eV on a centre and 1 point on a share nine times in ten, but another choice of orbitals often changes a share by 10 to 60% of itself, and typically moves a centre by 0.1 eV, or by 0.3 for an early metal's d and 0.7 for a metal's p."}, "notes": ["Our DFT code projects the states on free atoms' orbitals, made orthogonal by Löwdin's method, and our own script averages over energy, so counts and shares are approximate.", "A shell's centre is the mean energy of the middle 80% of its filled states, over all its element's atoms, and its marks are the means around their 10% and 90% points. Its count includes its share of the bonds, so a formally empty shell has one too.", "Energies are from the Fermi level, and states are counted down to −12 eV, or −17 for La 5d, In 5s and In 5p. A shell may have gaps between its marks, so its centre is a mean and needn't be a level. Weight in a distant band can pull a mark far out, and the centre too.", "Densities of states are of both spins, and are converged to about 5%, except beside narrow peaks and in dips. Those at the Fermi level are averaged over about 0.1 eV, so beside a steep edge they take in its tail.", "The rest of the states lies in shells that aren't named, such as most elements' outer s, or in no orbital, as between the atoms. Most metals' empty p shells aren't projected on, so their neighbours' counts and shares take in part of that weight.", "The empty d shell of Ca is projected on for the shares, and not for the counts.", "The d shells of Ca and La are wide enough to take in part of the neighbours' states, so their weight in the filled states and at the Fermi level can be too high.", "The f shell of La is empty in the free atom, so its count is mixed in from other states, and its weight in the filled states and at the Fermi level depends much on the projection.", "These states are calculated without spin–orbit coupling, which would split In 5p."], "values": {"filled_shells": {"La 5d": {"electrons_per_atom": 2.2, "centre_eV": -2.51, "lower_mark_eV": -6.2, "upper_mark_eV": -0.3}, "La 4f": {"electrons_per_atom": 0.2, "centre_eV": -1.82, "lower_mark_eV": -4.2, "upper_mark_eV": -0.3}, "Pd 4d": {"electrons_per_atom": 9.3, "centre_eV": -3.35, "lower_mark_eV": -4.3, "upper_mark_eV": -2.3}, "In 5s": {"electrons_per_atom": 1.1, "centre_eV": -5.85, "lower_mark_eV": -7.9, "upper_mark_eV": -1.8}, "In 5p": {"electrons_per_atom": 2.2, "centre_eV": -2.67, "lower_mark_eV": -6.3, "upper_mark_eV": -0.5}}, "states_at_the_fermi_level_per_eV_per_atom": 0.44, "mean_states_per_eV_per_atom_in_ranges_from_the_fermi_level": {"−1.5 to 0 eV": 0.47, "−0.3 to 0 eV": 0.41, "0 to 0.3 eV": 0.54, "0 to 1.5 eV": 0.47}, "shares_at_the_fermi_level_percent": {"In 5p": 44, "La 5d": 23, "Ca 3d": 8, "In 5s": 7, "Pd 4d": 7, "La 4f": 2, "the rest": 8}, "states_at_the_fermi_level_per_eV_per_atom_of_its_element": {"Ca 3d": 0.3, "La 5d": 0.8, "La 4f": 0.075, "Pd 4d": 0.13, "In 5s": 0.064, "In 5p": 0.39}}, "structure": {"cell": {"a": 7.729, "b": 4.574, "c": 10.551}, "sites": [["Ca", "2a", 0, 0, 0], ["La", "2b", 0.5, 0, 0.1387], ["Pd", "2a", 0, 0, 0.2808], ["Pd", "2b", 0.5, 0, 0.8583], ["In", "4c", 0.1939, 0, 0.7141], ["In", "4c", 0.2967, 0, 0.4266]], "relaxed_in": "r²SCAN", "starting_structure": "a calculated one from the Open Quantum Materials Database"}, "ground_state": {"method": "r²SCAN", "program": "our DFT code", "energy_above_hull_meV_per_atom": 0, "magnetic_order": "none"}, "notes_on_the_results": {"notes": ["Within 1.5 eV of the Fermi level the density of states, per eV and atom and averaged over about 0.1 eV, is highest (0.72) at the upper end of that range. Within 1.5 eV of the Fermi level it is lowest (0.31) at +0.60 eV."]}, "run_times": {"this_property": ["Our DFT code, r²SCAN single point with density of states, 2 runs (8 atoms, 405 k-points, 2,304-point k-mesh for the density of states): 51 s each on 16 vCPUs (AMD EPYC).", "Of these, the runs added for the analysis of the shells (methods run: r²SCAN) used 14 vCPU-minutes.", "Of these, the runs added for the analysis of the Fermi level (methods run: r²SCAN) used 14 vCPU-minutes.", "A calculation may also rest on runs that weren't added for it."]}}